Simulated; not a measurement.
{"material": "monolayer ZrSe₂ on Ru(10-10)", "family": "contacts to monolayer semiconductors", "design": {"channel": "ZrSe2", "contact": "Ru", "face": "(10-10)"}, "system": "monolayer ZrSe₂ on Ru(10-10)", "channel": "ZrSe₂", "contact": "Ru", "contact_structure": "hcp", "contact_face": "(10-10)", "method": "One unstrained sheet on a slab of the contact, relaxed in r²SCAN+rVV10 by our DFT code, with 0.1 eV of Gaussian smearing, from a structure that the learned potential PET-MAD had chosen and relaxed. The free sheet's HSE06 band edges, with spin–orbit shifts from r²SCAN in VASP, are placed by the electrostatic potential at the sheet's innermost atoms. The values are the cells' weighted mean.", "check_against_measurements": {"summary": "Against published spectra of 18 monolayers on clean conductors (such as those of Bruix et al.), hole barriers were 0.20 eV off (root mean square, and 0.64 at worst), and the change from one channel to another 0.13 eV off, while three monolayer transistors' electron barriers (Xing et al. and Liu et al.) were 0.16 to 0.63 eV under the calculated ones. The change from one contact to another is much less sure: in those spectra it was 0.23 eV off, no better than predicting no change (0.20), and in devices, mostly of thicker flakes that were calculated as one sheet, it was 0.34 eV off against 0.42, a gain that rests on one laboratory's series, with only 5 of 14 large calculated changes measured at half their size or more. One more measured contact gave no result, as its relaxation didn't settle. A later comparison, with one spectrum each of MoSSe, WSSe, PtTe₂, phosphorene, arsenene and PbI₂ (such as that of Sakano et al.), was worse: their hole barriers were 0.38 eV off (0.73 for phosphorene), and a change of channel 0.41 eV, against 0.73 for predicting none. Beyond those, only the dichalcogenides of Mo and W, PtSe₂, InSe and GaSe were compared. The other properties, the metallic compounds and most of the other contacts weren't.", "properties": {"electron barrier": {"bar": "missed, with an error of 0.23 eV in a change of contact in spectra, against 0.20 for predicting no change, though it met the bar in devices and, over all the spectra, for a change of channel", "least_change_taken_as_resolved": "0.45 eV"}, "hole barrier": {"bar": "missed, with an error of 0.23 eV in a change of contact in spectra, against 0.20 for predicting no change, though it met the bar in devices and, over all the spectra, for a change of channel", "least_change_taken_as_resolved": "0.45 eV"}}, "failed": {"a barrier's change between two contacts, against spectra": "an error in a change of 0.23 eV, against a bar of 0.40 and 0.20 for predicting no change, though it beat that against devices"}}, "limits": "This is an ideal, clean and static contact to an undoped sheet, unlike a metal that is evaporated straight onto one. The free sheet's edges are moved rigidly, which leaves out the contact's screening of the gap and the mixing of their states. Barriers read from transistors can be far lower. Only pure Fe, Co and Ni have spin, and no charge density wave is looked for, though a contact's free top layer can relax into one. The sheet can shift one thin slab's work function by up to about 0.3 eV.", "caution": "Some of these results are doubtful; see the notes after them.", "definitions": "The electron barrier is the sheet's conduction edge less the Fermi level, and the hole barrier the Fermi level less its valence edge. The spacing is between the two facing planes of atoms. The work of separation parts the two without letting either relax.", "free_sheet": {"structure": "1T", "lattice_A": [3.792, 3.792], "ionisation_energy_eV": 6.015, "electron_affinity_eV": 4.972}, "values": {"electron_barrier_eV": 0.465, "hole_barrier_eV": 0.577, "work_function_of_slab_underside_eV": 4.878, "vacuum_level_change_on_adding_sheet_eV": 0.169, "rigid_work_of_separation_J_per_m2": 1.816, "spacing_between_outer_planes_A": 1.887}, "cells": [{"contact_thickness": "8 planes", "contact_strains": [-0.0036, -0.0189], "area_A2": 112.09, "weight": 0.5, "values": {"electron_barrier_eV": 0.469, "hole_barrier_eV": 0.574, "work_function_of_slab_underside_eV": 4.871, "vacuum_level_change_on_adding_sheet_eV": 0.18, "rigid_work_of_separation_J_per_m2": 1.817, "spacing_between_outer_planes_A": 1.891}, "largest_force_eV_per_A": 0.027, "structure_from_learned_potential": {"cell_A": [[-1.896, 9.853, 0.0], [-11.377, 0.0, 0.0], [0.0, 0.0, 26.911]], "symbols": ["Zr", "Se", "Se", "Zr", "Se", "Se", "Zr", "Se", "Se", "Zr", "Se", "Se", "Zr", "Se", "Se", "Zr", "Se", "Se", "Zr", "Se", "Se", "Zr", "Se", "Se", "Zr", "Se", "Se", "Ru", "Ru", "Ru", "Ru", "Ru", "Ru", "Ru", "Ru", "Ru", "Ru", "Ru", "Ru", "Ru", "Ru", "Ru", "Ru", "Ru", "Ru", "Ru", "Ru", "Ru", "Ru", "Ru", "Ru", "Ru", "Ru", "Ru", "Ru", "Ru", "Ru", "Ru", "Ru", "Ru", "Ru", "Ru", "Ru", "Ru", "Ru", "Ru", "Ru", "Ru", "Ru", "Ru", "Ru", "Ru", "Ru", "Ru", "Ru", "Ru", "Ru", "Ru", "Ru", "Ru", "Ru", "Ru", "Ru", "Ru", "Ru", "Ru", "Ru", "Ru", "Ru", "Ru", "Ru", "Ru", "Ru", "Ru", "Ru", "Ru", "Ru", "Ru", "Ru", "Ru", "Ru", "Ru", "Ru", "Ru", "Ru", "Ru", "Ru"], "positions_A": [[-13.84, 6.448, 18.033], [-13.673, 8.645, 19.565], [-11.618, 7.351, 16.643], [-15.658, 9.742, 18.244], [-15.697, 11.894, 19.873], [-13.964, 11.154, 16.585], [-17.58, 13.008, 18.281], [-17.462, 15.222, 19.782], [-15.785, 14.031, 16.503], [-9.896, 6.467, 18.671], [-10.146, 8.818, 19.808], [-8.138, 7.528, 16.968], [-11.96, 9.77, 17.785], [-11.856, 11.812, 19.644], [-9.73, 10.74, 16.462], [-13.816, 13.077, 18.425], [-13.917, 15.28, 19.884], [-11.877, 14.256, 16.965], [-6.106, 6.398, 18.277], [-6.077, 8.597, 19.897], [-4.326, 7.615, 16.491], [-8.022, 9.73, 18.508], [-8.085, 11.984, 19.903], [-6.257, 10.73, 16.731], [-9.893, 12.945, 18.161], [-9.834, 15.086, 19.911], [-8.02, 14.135, 16.535], [0.021, -0.024, 14.674], [-0.905, 4.942, 14.69], [-2.478, 0.953, 14.731], [-3.37, 5.935, 14.776], [-4.905, 1.992, 14.632], [-5.929, 6.886, 14.714], [-7.426, 2.912, 14.852], [-8.338, 7.861, 14.605], [-9.867, 3.947, 14.62], [-10.824, 8.907, 14.856], [-12.788, 7.4, 13.91], [-11.849, 2.468, 13.89], [-3.885, 8.377, 13.914], [-2.925, 3.449, 13.926], [-6.354, 9.347, 13.884], [-5.413, 4.433, 13.936], [-6.92, 0.481, 13.911], [-7.874, 5.403, 13.888], [-9.4, 1.489, 13.895], [-10.328, 6.418, 13.888], [-12.041, 9.36, 12.399], [-11.092, 4.434, 12.399], [-1.232, 0.493, 12.399], [-2.181, 5.419, 12.399], [-3.698, 1.478, 12.399], [-4.646, 6.404, 12.399], [-6.162, 2.463, 12.399], [-7.111, 7.39, 12.399], [-8.628, 3.448, 12.399], [-9.576, 8.375, 12.399], [-11.566, 6.897, 11.615], [-10.618, 1.97, 11.615], [-2.655, 7.882, 11.615], [-1.706, 2.956, 11.615], [-5.12, 8.867, 11.615], [-4.172, 3.941, 11.615], [-5.688, 0.0, 11.615], [-6.636, 4.926, 11.615], [-8.153, 0.985, 11.615], [-9.102, 5.912, 11.615], [-10.808, 8.867, 10.017], [-9.86, 3.941, 10.017], [-13.273, 9.853, 10.017], [-12.325, 4.926, 10.017], [-2.465, 0.985, 10.017], [-3.413, 5.912, 10.017], [-4.93, 1.97, 10.017], [-5.878, 6.897, 10.017], [-7.395, 2.956, 10.017], [-8.343, 7.882, 10.017], [-10.334, 6.404, 9.223], [-9.386, 1.478, 9.223], [-12.799, 7.39, 9.223], [-11.851, 2.463, 9.223], [-3.887, 8.375, 9.223], [-2.939, 3.448, 9.223], [-6.352, 9.36, 9.223], [-5.404, 4.434, 9.223], [-6.921, 0.493, 9.223], [-7.869, 5.419, 9.223], [-9.576, 8.375, 7.696], [-8.628, 3.448, 7.696], [-12.041, 9.36, 7.696], [-11.092, 4.434, 7.696], [-1.232, 0.493, 7.696], [-2.181, 5.419, 7.696], [-3.698, 1.478, 7.696], [-4.646, 6.404, 7.696], [-6.162, 2.463, 7.696], [-7.111, 7.39, 7.696], [-9.102, 5.912, 7.0], [-8.153, 0.985, 7.0], [-11.566, 6.897, 7.0], [-10.618, 1.97, 7.0], [-2.655, 7.882, 7.0], [-1.706, 2.956, 7.0], [-5.12, 8.867, 7.0], [-4.172, 3.941, 7.0], [-5.688, 0.0, 7.0], [-6.636, 4.926, 7.0]]}, "structure_after_dft": {"cell_A": [[-1.896, 9.853, 0.0], [-11.377, 0.0, 0.0], [0.0, 0.0, 26.911]], "symbols": ["Zr", "Se", "Se", "Zr", "Se", "Se", "Zr", "Se", "Se", "Zr", "Se", "Se", "Zr", "Se", "Se", "Zr", "Se", "Se", "Zr", "Se", "Se", "Zr", "Se", "Se", "Zr", "Se", "Se", "Ru", "Ru", "Ru", "Ru", "Ru", "Ru", "Ru", "Ru", "Ru", "Ru", "Ru", "Ru", "Ru", "Ru", "Ru", "Ru", "Ru", "Ru", "Ru", "Ru", "Ru", "Ru", "Ru", "Ru", "Ru", "Ru", "Ru", "Ru", "Ru", "Ru", "Ru", "Ru", "Ru", "Ru", "Ru", "Ru", "Ru", "Ru", "Ru", "Ru", "Ru", "Ru", "Ru", "Ru", "Ru", "Ru", "Ru", "Ru", "Ru", "Ru", "Ru", "Ru", "Ru", "Ru", "Ru", "Ru", "Ru", "Ru", "Ru", "Ru", "Ru", "Ru", "Ru", "Ru", "Ru", "Ru", "Ru", "Ru", "Ru", "Ru", "Ru", "Ru", "Ru", "Ru", "Ru", "Ru", "Ru", "Ru", "Ru", "Ru"], "positions_A": [[-13.847, 6.434, 18.043], [-13.679, 8.622, 19.564], [-11.685, 7.266, 16.541], [-15.626, 9.736, 18.21], [-15.795, 11.867, 19.85], [-13.995, 11.22, 16.587], [-17.656, 12.908, 18.146], [-17.488, 15.109, 19.721], [-15.767, 14.018, 16.549], [-9.92, 6.416, 18.671], [-10.195, 8.795, 19.717], [-8.172, 7.472, 16.962], [-12.031, 9.728, 17.682], [-11.804, 11.757, 19.582], [-9.754, 10.698, 16.371], [-13.819, 12.994, 18.547], [-13.938, 15.263, 19.895], [-12.04, 14.247, 16.959], [-6.116, 6.316, 18.234], [-6.05, 8.53, 19.878], [-4.326, 7.602, 16.518], [-7.984, 9.615, 18.555], [-8.184, 11.954, 19.731], [-6.298, 10.579, 16.698], [-9.96, 12.982, 17.961], [-9.862, 15.014, 19.846], [-8.006, 14.204, 16.438], [0.027, 0.004, 14.722], [-0.909, 4.957, 14.728], [-2.476, 0.95, 14.726], [-3.38, 5.936, 14.765], [-4.903, 1.995, 14.692], [-5.942, 6.876, 14.736], [-7.438, 2.913, 14.869], [-8.34, 7.875, 14.618], [-9.868, 3.955, 14.639], [-10.827, 8.889, 14.843], [-12.8, 7.412, 13.93], [-11.858, 2.484, 13.931], [-3.884, 8.378, 13.946], [-2.93, 3.458, 13.952], [-6.356, 9.339, 13.925], [-5.423, 4.429, 13.955], [-6.923, 0.487, 13.928], [-7.888, 5.41, 13.899], [-9.406, 1.489, 13.9], [-10.335, 6.411, 13.892], [-12.041, 9.36, 12.416], [-11.092, 4.434, 12.416], [-1.232, 0.493, 12.416], [-2.181, 5.419, 12.416], [-3.698, 1.478, 12.416], [-4.646, 6.404, 12.416], [-6.162, 2.463, 12.416], [-7.111, 7.39, 12.416], [-8.628, 3.448, 12.416], [-9.576, 8.375, 12.416], [-11.566, 6.897, 11.645], [-10.618, 1.97, 11.645], [-2.655, 7.882, 11.645], [-1.706, 2.956, 11.645], [-5.12, 8.867, 11.645], [-4.172, 3.941, 11.645], [-5.688, 0.0, 11.645], [-6.636, 4.926, 11.645], [-8.153, 0.985, 11.645], [-9.102, 5.912, 11.645], [-10.808, 8.867, 10.032], [-9.86, 3.941, 10.032], [-13.273, 9.853, 10.032], [-12.325, 4.926, 10.032], [-2.465, 0.985, 10.032], [-3.413, 5.912, 10.032], [-4.93, 1.97, 10.032], [-5.878, 6.897, 10.032], [-7.395, 2.956, 10.032], [-8.343, 7.882, 10.032], [-10.334, 6.404, 9.24], [-9.386, 1.478, 9.24], [-12.799, 7.39, 9.24], [-11.851, 2.463, 9.24], [-3.887, 8.375, 9.24], [-2.939, 3.448, 9.24], [-6.352, 9.36, 9.24], [-5.404, 4.434, 9.24], [-6.921, 0.493, 9.24], [-7.869, 5.419, 9.24], [-9.576, 8.375, 7.704], [-8.628, 3.448, 7.704], [-12.041, 9.36, 7.704], [-11.092, 4.434, 7.704], [-1.232, 0.493, 7.704], [-2.181, 5.419, 7.704], [-3.698, 1.478, 7.704], [-4.646, 6.404, 7.704], [-6.162, 2.463, 7.704], [-7.111, 7.39, 7.704], [-9.102, 5.912, 6.998], [-8.153, 0.985, 6.998], [-11.566, 6.897, 6.998], [-10.618, 1.97, 6.998], [-2.655, 7.882, 6.998], [-1.706, 2.956, 6.998], [-5.12, 8.867, 6.998], [-4.172, 3.941, 6.998], [-5.688, 0.0, 6.998], [-6.636, 4.926, 6.998]]}}, {"contact_thickness": "10 planes", "contact_strains": [-0.0036, -0.0189], "area_A2": 112.09, "weight": 0.5, "values": {"electron_barrier_eV": 0.462, "hole_barrier_eV": 0.58, "work_function_of_slab_underside_eV": 4.885, "vacuum_level_change_on_adding_sheet_eV": 0.157, "rigid_work_of_separation_J_per_m2": 1.815, "spacing_between_outer_planes_A": 1.882}, "largest_force_eV_per_A": 0.029, "structure_from_learned_potential": {"cell_A": [[-1.896, 9.853, 0.0], [-11.377, 0.0, 0.0], [0.0, 0.0, 29.279]], "symbols": ["Zr", "Se", "Se", "Zr", "Se", "Se", "Zr", "Se", "Se", "Zr", "Se", "Se", "Zr", "Se", "Se", "Zr", "Se", "Se", "Zr", "Se", "Se", "Zr", "Se", "Se", "Zr", "Se", "Se", "Ru", "Ru", "Ru", "Ru", "Ru", "Ru", "Ru", "Ru", "Ru", "Ru", "Ru", "Ru", "Ru", "Ru", "Ru", "Ru", "Ru", "Ru", "Ru", "Ru", "Ru", "Ru", "Ru", "Ru", "Ru", "Ru", "Ru", "Ru", "Ru", "Ru", "Ru", "Ru", "Ru", "Ru", "Ru", "Ru", "Ru", "Ru", "Ru", "Ru", "Ru", "Ru", "Ru", "Ru", "Ru", "Ru", "Ru", "Ru", "Ru", "Ru", "Ru", "Ru", "Ru", "Ru", "Ru", "Ru", "Ru", "Ru", "Ru", "Ru", "Ru", "Ru", "Ru", "Ru", "Ru", "Ru", "Ru", "Ru", "Ru", "Ru", "Ru", "Ru", "Ru", "Ru", "Ru", "Ru", "Ru", "Ru", "Ru", "Ru", "Ru", "Ru", "Ru", "Ru", "Ru", "Ru", "Ru", "Ru", "Ru", "Ru", "Ru", "Ru", "Ru", "Ru", "Ru", "Ru", "Ru", "Ru", "Ru", "Ru"], "positions_A": [[-8.6, 0.867, 20.869], [-8.653, 3.117, 22.271], [-6.829, 1.859, 19.093], [-10.465, 4.079, 20.537], [-10.403, 6.224, 22.279], [-8.597, 5.265, 18.902], [-12.365, 7.451, 21.035], [-12.612, 9.801, 22.18], [-10.609, 8.513, 19.333], [-4.853, 0.874, 20.612], [-4.895, 3.027, 22.237], [-3.15, 2.278, 18.956], [-6.776, 4.138, 20.64], [-6.657, 6.352, 22.143], [-4.974, 5.163, 18.867], [-8.572, 7.386, 20.639], [-8.55, 9.583, 22.259], [-6.792, 8.601, 18.854], [-1.148, 0.901, 20.17], [-1.051, 2.948, 22.021], [1.069, 1.878, 18.827], [-3.011, 4.207, 20.791], [-3.113, 6.412, 22.249], [-1.07, 5.386, 19.331], [-4.93, 7.433, 20.398], [-4.768, 9.627, 21.937], [-2.711, 8.343, 19.01], [-0.016, 0.041, 17.218], [-0.957, 4.932, 16.984], [-2.448, 0.961, 17.034], [-3.372, 5.927, 17.05], [-4.942, 1.939, 17.093], [-5.837, 6.919, 17.139], [-7.37, 2.979, 16.997], [-8.394, 7.87, 17.076], [-9.892, 3.898, 17.211], [-10.803, 8.848, 16.97], [-12.794, 7.404, 16.249], [-11.866, 2.474, 16.255], [-3.876, 8.385, 16.271], [-2.938, 3.454, 16.25], [-6.351, 9.362, 16.275], [-5.392, 4.434, 16.287], [-6.924, 0.48, 16.246], [-7.879, 5.42, 16.296], [-9.385, 1.467, 16.271], [-10.34, 6.389, 16.249], [-12.041, 9.36, 14.764], [-11.092, 4.434, 14.764], [-1.232, 0.493, 14.764], [-2.181, 5.419, 14.764], [-3.698, 1.478, 14.764], [-4.646, 6.404, 14.764], [-6.162, 2.463, 14.764], [-7.111, 7.39, 14.764], [-8.628, 3.448, 14.764], [-9.576, 8.375, 14.764], [-11.566, 6.897, 13.973], [-10.618, 1.97, 13.973], [-2.655, 7.882, 13.973], [-1.706, 2.956, 13.973], [-5.12, 8.867, 13.973], [-4.172, 3.941, 13.973], [-5.688, 0.0, 13.973], [-6.636, 4.926, 13.973], [-8.153, 0.985, 13.973], [-9.102, 5.912, 13.973], [-10.808, 8.867, 12.393], [-9.86, 3.941, 12.393], [-13.273, 9.853, 12.393], [-12.325, 4.926, 12.393], [-2.465, 0.985, 12.393], [-3.413, 5.912, 12.393], [-4.93, 1.97, 12.393], [-5.878, 6.897, 12.393], [-7.395, 2.956, 12.393], [-8.343, 7.882, 12.393], [-10.334, 6.404, 11.6], [-9.386, 1.478, 11.6], [-12.799, 7.39, 11.6], [-11.851, 2.463, 11.6], [-3.887, 8.375, 11.6], [-2.939, 3.448, 11.6], [-6.352, 9.36, 11.6], [-5.404, 4.434, 11.6], [-6.921, 0.493, 11.6], [-7.869, 5.419, 11.6], [-9.576, 8.375, 10.018], [-8.628, 3.448, 10.018], [-12.041, 9.36, 10.018], [-11.092, 4.434, 10.018], [-1.232, 0.493, 10.018], [-2.181, 5.419, 10.018], [-3.698, 1.478, 10.018], [-4.646, 6.404, 10.018], [-6.162, 2.463, 10.018], [-7.111, 7.39, 10.018], [-9.102, 5.912, 9.225], [-8.153, 0.985, 9.225], [-11.566, 6.897, 9.225], [-10.618, 1.97, 9.225], [-2.655, 7.882, 9.225], [-1.706, 2.956, 9.225], [-5.12, 8.867, 9.225], [-4.172, 3.941, 9.225], [-5.688, 0.0, 9.225], [-6.636, 4.926, 9.225], [-8.343, 7.882, 7.697], [-7.395, 2.956, 7.697], [-10.808, 8.867, 7.697], [-9.86, 3.941, 7.697], [-13.273, 9.853, 7.697], [-12.325, 4.926, 7.697], [-2.465, 0.985, 7.697], [-3.413, 5.912, 7.697], [-4.93, 1.97, 7.697], [-5.878, 6.897, 7.697], [-7.869, 5.419, 7.0], [-6.921, 0.493, 7.0], [-10.334, 6.404, 7.0], [-9.386, 1.478, 7.0], [-12.799, 7.39, 7.0], [-11.851, 2.463, 7.0], [-3.887, 8.375, 7.0], [-2.939, 3.448, 7.0], [-6.352, 9.36, 7.0], [-5.404, 4.434, 7.0]]}, "structure_after_dft": {"cell_A": [[-1.896, 9.853, 0.0], [-11.377, 0.0, 0.0], [0.0, 0.0, 29.279]], "symbols": ["Zr", "Se", "Se", "Zr", "Se", "Se", "Zr", "Se", "Se", "Zr", "Se", "Se", "Zr", "Se", "Se", "Zr", "Se", "Se", "Zr", "Se", "Se", "Zr", "Se", "Se", "Zr", "Se", "Se", "Ru", "Ru", "Ru", "Ru", "Ru", "Ru", "Ru", "Ru", "Ru", "Ru", "Ru", "Ru", "Ru", "Ru", "Ru", "Ru", "Ru", "Ru", "Ru", "Ru", "Ru", "Ru", "Ru", "Ru", "Ru", "Ru", "Ru", "Ru", "Ru", "Ru", "Ru", "Ru", "Ru", "Ru", "Ru", "Ru", "Ru", "Ru", "Ru", "Ru", "Ru", "Ru", "Ru", "Ru", "Ru", "Ru", "Ru", "Ru", "Ru", "Ru", "Ru", "Ru", "Ru", "Ru", "Ru", "Ru", "Ru", "Ru", "Ru", "Ru", "Ru", "Ru", "Ru", "Ru", "Ru", "Ru", "Ru", "Ru", "Ru", "Ru", "Ru", "Ru", "Ru", "Ru", "Ru", "Ru", "Ru", "Ru", "Ru", "Ru", "Ru", "Ru", "Ru", "Ru", "Ru", "Ru", "Ru", "Ru", "Ru", "Ru", "Ru", "Ru", "Ru", "Ru", "Ru", "Ru", "Ru", "Ru", "Ru", "Ru"], "positions_A": [[-8.552, 0.71, 20.884], [-8.743, 3.051, 22.063], [-6.862, 1.688, 19.028], [-10.533, 4.094, 20.315], [-10.43, 6.116, 22.21], [-8.575, 5.31, 18.8], [-12.379, 7.379, 21.033], [-12.656, 9.765, 22.058], [-10.631, 8.405, 19.312], [-4.804, 0.877, 20.528], [-4.978, 2.982, 22.195], [-3.172, 2.372, 18.926], [-6.84, 4.02, 20.491], [-6.671, 6.213, 22.083], [-4.951, 5.149, 18.912], [-8.581, 7.274, 20.606], [-8.498, 9.507, 22.211], [-6.79, 8.542, 18.889], [-1.229, 0.849, 20.024], [-0.994, 2.868, 21.932], [1.057, 1.814, 18.726], [-3.003, 4.12, 20.903], [-3.125, 6.382, 22.267], [-1.227, 5.375, 19.314], [-4.925, 7.41, 20.423], [-4.769, 9.607, 21.912], [-2.776, 8.232, 18.894], [-0.013, 0.014, 17.201], [-0.956, 4.93, 17.001], [-2.444, 0.976, 17.085], [-3.372, 5.952, 17.101], [-4.939, 1.933, 17.094], [-5.851, 6.921, 17.12], [-7.364, 2.989, 17.049], [-8.405, 7.86, 17.098], [-9.9, 3.894, 17.226], [-10.801, 8.868, 16.981], [-12.797, 7.393, 16.245], [-11.87, 2.474, 16.255], [-3.887, 8.394, 16.286], [-2.947, 3.472, 16.284], [-6.344, 9.366, 16.291], [-5.395, 4.446, 16.301], [-6.924, 0.471, 16.274], [-7.888, 5.418, 16.303], [-9.386, 1.47, 16.277], [-10.352, 6.393, 16.253], [-12.041, 9.36, 14.768], [-11.092, 4.434, 14.768], [-1.232, 0.493, 14.768], [-2.181, 5.419, 14.768], [-3.698, 1.478, 14.768], [-4.646, 6.404, 14.768], [-6.162, 2.463, 14.768], [-7.111, 7.39, 14.768], [-8.628, 3.448, 14.768], [-9.576, 8.375, 14.768], [-11.566, 6.897, 13.993], [-10.618, 1.97, 13.993], [-2.655, 7.882, 13.993], [-1.706, 2.956, 13.993], [-5.12, 8.867, 13.993], [-4.172, 3.941, 13.993], [-5.688, 0.0, 13.993], [-6.636, 4.926, 13.993], [-8.153, 0.985, 13.993], [-9.102, 5.912, 13.993], [-10.808, 8.867, 12.412], [-9.86, 3.941, 12.412], [-13.273, 9.853, 12.412], [-12.325, 4.926, 12.412], [-2.465, 0.985, 12.412], [-3.413, 5.912, 12.412], [-4.93, 1.97, 12.412], [-5.878, 6.897, 12.412], [-7.395, 2.956, 12.412], [-8.343, 7.882, 12.412], [-10.334, 6.404, 11.619], [-9.386, 1.478, 11.619], [-12.799, 7.39, 11.619], [-11.851, 2.463, 11.619], [-3.887, 8.375, 11.619], [-2.939, 3.448, 11.619], [-6.352, 9.36, 11.619], [-5.404, 4.434, 11.619], [-6.921, 0.493, 11.619], [-7.869, 5.419, 11.619], [-9.576, 8.375, 10.046], [-8.628, 3.448, 10.046], [-12.041, 9.36, 10.046], [-11.092, 4.434, 10.046], [-1.232, 0.493, 10.046], [-2.181, 5.419, 10.046], [-3.698, 1.478, 10.046], [-4.646, 6.404, 10.046], [-6.162, 2.463, 10.046], [-7.111, 7.39, 10.046], [-9.102, 5.912, 9.258], [-8.153, 0.985, 9.258], [-11.566, 6.897, 9.258], [-10.618, 1.97, 9.258], [-2.655, 7.882, 9.258], [-1.706, 2.956, 9.258], [-5.12, 8.867, 9.258], [-4.172, 3.941, 9.258], [-5.688, 0.0, 9.258], [-6.636, 4.926, 9.258], [-8.343, 7.882, 7.712], [-7.395, 2.956, 7.712], [-10.808, 8.867, 7.712], [-9.86, 3.941, 7.712], [-13.273, 9.853, 7.712], [-12.325, 4.926, 7.712], [-2.465, 0.985, 7.712], [-3.413, 5.912, 7.712], [-4.93, 1.97, 7.712], [-5.878, 6.897, 7.712], [-7.869, 5.419, 7.001], [-6.921, 0.493, 7.001], [-10.334, 6.404, 7.001], [-9.386, 1.478, 7.001], [-12.799, 7.39, 7.001], [-11.851, 2.463, 7.001], [-3.887, 8.375, 7.001], [-2.939, 3.448, 7.001], [-6.352, 9.36, 7.001], [-5.404, 4.434, 7.001]]}}], "notes_on_the_results": {"notes": ["in the first cell, the atoms of the sheet's lowest plane lie from 1.64 to 2.23 Å over the contact's top plane, and the barriers are means over places that differ by up to 0.20 eV", "in the second cell, the atoms of the sheet's lowest plane lie from 1.63 to 2.22 Å over the contact's top plane, and the barriers are means over places that differ by up to 0.21 eV", "a bond in the sheet has changed by over 10%, so the barriers only say where the free sheet's edges would lie"]}, "run_times": ["starting structure from the learned potential PET-MAD, 2 runs (107 to 127 atoms): 86 to 95 s each on 16 vCPUs (AMD EPYC).", "r²SCAN+rVV10 relaxation in our DFT code, 2 runs (107 to 127 atoms): 512 to 617 s each on 60 vCPUs (AMD EPYC).", "r²SCAN+rVV10 single point in our DFT code, 2 runs (107 to 127 atoms): 255 to 314 s each on 60 vCPUs (AMD EPYC, Intel Xeon).", "r²SCAN+rVV10 single points on the whole and its two parts in our DFT code, 2 runs (107 to 127 atoms): 207 to 289 s each on 60 vCPUs (AMD EPYC)."]}